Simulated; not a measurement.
{"material": "BaZr₀.₇₅Ti₀.₂₅O₃/Ba₀.₅Ca₀.₅Zr₀.₅Sn₀.₅O₃ on BaZr₀.₇₅Ti₀.₂₅O₃(001)", "family": "junctions of perovskite oxides", "design": {"substrate": "BaZr0.75Ti0.25O3", "face": "001", "first": "BaZr0.75Ti0.25O3", "second": "Ba0.5Ca0.5Zr0.5Sn0.5O3"}, "junction": "BaZr₀.₇₅Ti₀.₂₅O₃/Ba₀.₅Ca₀.₅Zr₀.₅Sn₀.₅O₃ on BaZr₀.₇₅Ti₀.₂₅O₃(001)", "structure": "perovskite", "substrate": "BaZr₀.₇₅Ti₀.₂₅O₃", "face": "(001)", "method": {"program": "dft", "version": "0.2.0 for most permittivities and relaxations of superlattices", "settings": "PAW at 520 eV. Each layer is relaxed in r²SCAN as a strained bulk crystal. Its band edges are those of a dielectric-dependent hybrid, which is PBE0 with its share of exact exchange set once to the inverse of the layer's electronic permittivity in r²SCAN. r²SCAN adds the shifts from a finer k-mesh and from spin–orbit coupling. The potentials at the atoms of an r²SCAN superlattice line up the two layers, whose middles are held while the interfaces relax, and the barriers are the mean of its two interfaces'."}, "check_against_measurements": {"summary": "The barrier for holes was compared with five measured junctions (Schafranek et al., 2011; Treske et al., 2015; Baniecki et al., 2017; Kim et al., 2019; Hoffmann et al., 2026), which are too few for a verdict. Two of the five are photoemission values that their authors think 0.3 and 0.4 eV too small, and two more junctions were left out since laboratories disagree. Its mean error was 0.58 eV in a value, more than the measured values' mean size of 0.34 eV, and 0.43 eV in a change between two junctions, which beats predicting no change (0.73 eV) only through one of the five. Two barriers calculated as 1.1 eV were measured as 0.16 and 0.30 eV, and one calculated as −0.54 eV as 0.15 eV. HSE06, which hadn't been chosen beforehand, did better on the same five, with 0.37 eV in a value and 0.16 eV in a change. The barrier for electrons did worse than predicting no change, with a mean error of 1.2 eV on six junctions, whose values were derived from valence offsets and gaps, or from tunnelling fits that their authors call underestimates (Kim et al., 2017 and 2019; Cho et al., 2021). Alloys and the gaps are unchecked.", "properties": {"barrier for holes": {"bar": "missed, with too few cases, an error in a change of 0.43 eV, against a bar of 0.35 and 0.73 for predicting no change, and an error in a value of 0.58 eV, against a bar of 0.17", "least_change_taken_as_resolved": "0.75 eV"}}, "failed": {"barrier for electrons": "an error in a change of 0.83 eV, against a bar of 0.13 and 0.27 for predicting no change"}}, "warnings": "An alloy is one small ordered cell, the interfaces are undoped, and the atoms don't vibrate. Whether a layer could be grown, or would relax its strain, separate or take another structure, is untested. Each bulk layer keeps a centre of inversion, so a ferroelectric is calculated unpolarised. The superlattice's free planes can polarise. In five junctions with a titanate, barring their moves in the plane changed the r²SCAN line-up by up to 0.05 eV. Relaxed in the DFT code's r²SCAN, eleven alloys' lattice constants lay from 0.1% below to 0.8% above the interpolated ones, so an alloy's strains can be out by that much. Two B cations in equal amounts are in rock-salt order, whose gap may be far from a random alloy's. The layers share an AO plane at one interface and a BO₂ plane at the other, and the barriers are the mean of the two. Those planes leave no charge even where the cations' valences differ, so any electron gas is left out.", "definitions": "The barrier for electrons is the second layer's conduction edge less the first's, and that for holes is the first's valence edge less the second's. Of the four methods, the last is the result, and the only one that the check against measurements speaks of. The substrate only sets the lattice in the plane. Strain is positive under tension, against a lattice that in an alloy is interpolated linearly between calculated ones.", "barriers_from_the_first_layer_into_the_second_eV": {"r²SCAN": {"electrons": 1.347, "holes": 0.27}, "HSE06": {"electrons": 1.282, "holes": 0.318}, "dielectric-dependent hybrid": {"electrons": 1.387, "holes": 0.493}, "that hybrid with spin–orbit coupling": {"electrons": 1.39, "holes": 0.499}}, "calculated_alignment": "straddling (type I)", "layers": [{"material": "BaZr₀.₇₅Ti₀.₂₅O₃", "is_an_ordered_model_of_an_alloy": true, "strains_along_the_cell_vectors_in_the_plane_percent": [0.0, 0.0], "principal_strains_in_the_plane_percent": [0.0, 0.0], "strain_along_the_growth_percent": 0.04, "mean_bonds_A": {"Zr–O": 2.1, "Ti–O": 2.008}, "mean_B_O_B_angles_degrees": {"in the plane": 177.9, "across the plane": 180.0}, "electronic_permittivity_r2scan": 4.79, "share_of_exact_exchange": 0.209, "orbitals_of_the_edges_r2scan": {"valence": {"O 2p": 0.998}, "conduction": {"O 2p": 0.011, "Zr 4d": 0.286, "Ti 3d": 0.7}}, "gap_eV": {"r²SCAN": 2.817, "HSE06": 3.893, "dielectric-dependent hybrid": 4.261, "that hybrid with spin–orbit coupling": 4.255}, "structure_before_relaxing_A": {"symbols": ["O", "O", "O", "O", "O", "O", "O", "O", "O", "O", "O", "O", "Zr", "Zr", "Zr", "Ti", "Ba", "Ba", "Ba", "Ba"], "cell": [[5.872, 0.0, 0.0], [0.0, 5.872, 0.0], [0.0, 0.0, 8.305]], "positions": [[1.3212, 1.6148, -0.207607], [4.2572, 1.3212, 0.207607], [1.6148, 4.5508, -0.207607], [4.5508, 4.2572, 0.207607], [0.293626, 0.0, 2.07625], [2.642374, 2.936, 2.07625], [1.3212, 1.6148, 4.360107], [4.2572, 1.3212, 3.944893], [1.6148, 4.5508, 4.360107], [4.5508, 4.2572, 3.944893], [-0.293626, 0.0, 6.22875], [3.229626, 2.936, 6.22875], [0.0, 0.0, 0.0], [2.936, 2.936, 0.0], [0.0, 0.0, 4.1525], [2.936, 2.936, 4.1525], [2.936, 0.0, 2.07625], [0.0, 2.936, 2.07625], [2.936, 0.0, 6.22875], [0.0, 2.936, 6.22875]]}, "structure_after_relaxing_A": {"symbols": ["O", "O", "O", "O", "O", "O", "O", "O", "O", "O", "O", "O", "Zr", "Zr", "Zr", "Ti", "Ba", "Ba", "Ba", "Ba"], "cell": [[5.872, 0.0, 0.0], [0.0, 5.872, 0.0], [-4.1e-05, -5.2e-05, 8.307909]], "positions": [[1.423953, 1.517184, 8.307397], [4.354761, 1.423989, 0.000397], [1.517198, 4.447959, 8.307513], [4.448006, 4.354764, 0.000512], [0.000598, 7.2e-05, 2.091079], [2.935438, 2.935915, 2.16014], [1.517844, 1.503523, 4.154386], [4.368435, 1.517839, 4.15362], [1.503524, 4.35411, 4.154289], [4.354115, 4.368425, 4.153524], [5.871361, -0.000124, 6.21683], [2.936521, 2.936033, 6.147769], [-0.0, -0.0, 0.0], [2.936, 2.936, 0.0], [-2.1e-05, -2.6e-05, 4.153955], [2.935979, 2.935974, 4.153955], [2.935975, -2.7e-05, 2.122803], [-4e-06, 2.935968, 2.122812], [2.935984, -2.5e-05, 6.185106], [-3.7e-05, 2.93598, 6.185097]]}}, {"material": "Ba₀.₅Ca₀.₅Zr₀.₅Sn₀.₅O₃", "is_an_ordered_model_of_an_alloy": true, "strains_along_the_cell_vectors_in_the_plane_percent": [1.89, 1.89], "principal_strains_in_the_plane_percent": [1.89, 1.89], "strain_along_the_growth_percent": -0.52, "mean_bonds_A": {"Zr–O": 2.108, "Sn–O": 2.084}, "mean_B_O_B_angles_degrees": {"in the plane": 161.6, "across the plane": 155.8}, "electronic_permittivity_r2scan": 4.18, "share_of_exact_exchange": 0.239, "orbitals_of_the_edges_r2scan": {"valence": {"O 2p": 0.994}, "conduction": {"O 2s": 0.113, "O 2p": 0.105, "Zr 5s": 0.01, "Zr 4d": 0.441, "Sn 5s": 0.328}}, "gap_eV": {"r²SCAN": 4.434, "HSE06": 5.492, "dielectric-dependent hybrid": 6.141, "that hybrid with spin–orbit coupling": 6.144}, "structure_before_relaxing_A": {"symbols": ["O", "O", "O", "O", "O", "O", "O", "O", "O", "O", "O", "O", "Zr", "Sn", "Sn", "Zr", "Ba", "Ca", "Ba", "Ca"], "cell": [[5.872, 0.0, 0.0], [0.0, 5.872, 0.0], [0.0, 0.0, 8.058889]], "positions": [[1.3212, 1.6148, -0.201475], [4.2572, 1.3212, 0.201475], [1.6148, 4.5508, -0.201475], [4.5508, 4.2572, 0.201475], [0.293596, 0.0, 2.014722], [2.642404, 2.936, 2.014722], [1.3212, 1.6148, 4.230919], [4.2572, 1.3212, 3.827969], [1.6148, 4.5508, 4.230919], [4.5508, 4.2572, 3.827969], [-0.293596, 0.0, 6.044166], [3.229596, 2.936, 6.044166], [0.0, 0.0, 0.0], [2.936, 2.936, 0.0], [0.0, 0.0, 4.029444], [2.936, 2.936, 4.029444], [2.936, 0.0, 2.014722], [0.0, 2.936, 2.014722], [2.936, 0.0, 6.044166], [0.0, 2.936, 6.044166]]}, "structure_after_relaxing_A": {"symbols": ["O", "O", "O", "O", "O", "O", "O", "O", "O", "O", "O", "O", "Zr", "Sn", "Sn", "Zr", "Ba", "Ca", "Ba", "Ca"], "cell": [[5.872, 0.0, 0.0], [-0.0, 5.872, 0.0], [0.007545, 0.007956, 8.107381]], "positions": [[1.278128, 1.688546, 7.731057], [4.256321, 1.332249, -0.003658], [1.623223, 4.547707, 8.111039], [4.601416, 4.19141, 0.376324], [0.201264, 0.38754, 2.043894], [2.552195, 2.738842, 2.009848], [1.259112, 1.669504, 4.429938], [4.272036, 1.324411, 4.049593], [1.607508, 4.555545, 4.057788], [4.620433, 4.210452, 3.677443], [5.67828, -0.379584, 6.063488], [3.32735, 3.141114, 6.097533], [-0.0, -0.0, -0.0], [2.936, 2.936, -0.0], [0.003772, 0.003978, 4.053691], [2.939772, 2.939978, 4.053691], [2.984707, -0.045027, 2.026781], [0.090982, 2.848326, 2.027058], [2.894837, 0.052983, 6.0806], [-0.083438, 3.031631, 6.080323]]}}], "superlattice": {"thicknesses_A": {"Ba₀.₅Ca₀.₅Zr₀.₅Sn₀.₅O₃": 22.3, "BaZr₀.₇₅Ti₀.₂₅O₃": 27.0}, "atoms_held": [1, 3, 6, 8, 11, 14, 17, 20, 23, 26, 29, 31, 34, 36, 39, 42, 45, 48, 51, 53, 56, 59, 63, 66, 70, 73, 76, 79, 82, 85, 89, 92, 95, 98, 102, 105, 108, 111, 115, 118], "structure_before_relaxing_A": {"symbols": ["O", "O", "O", "O", "O", "O", "O", "O", "O", "O", "O", "O", "O", "O", "O", "O", "O", "O", "O", "O", "O", "O", "O", "O", "O", "O", "O", "O", "O", "O", "O", "O", "O", "Zr", "Zr", "Zr", "Sn", "Sn", "Sn", "Sn", "Sn", "Zr", "Zr", "Zr", "Ba", "Ba", "Ba", "Ca", "Ca", "Ca", "Ba", "Ba", "Ca", "Ca", "Ca", "O", "O", "O", "O", "O", "O", "O", "O", "O", "O", "O", "O", "O", "O", "O", "O", "O", "O", "O", "O", "O", "O", "O", "O", "O", "O", "O", "O", "O", "O", "O", "O", "O", "O", "O", "O", "O", "O", "O", "Zr", "Zr", "Zr", "Zr", "Zr", "Zr", "Zr", "Zr", "Zr", "Zr", "Ti", "Ti", "Ti", "Ba", "Ba", "Ba", "Ba", "Ba", "Ba", "Ba", "Ba", "Ba", "Ba", "Ba", "Ba", "Ba"], "cell": [[5.872, 0.0, 0.0], [-0.0, 5.872, 0.0], [0.020616, 0.02171, 49.296002]], "positions": [[1.291199, 1.7023, 48.919678], [1.278128, 1.688546, 7.731057], [1.285673, 1.696502, 15.838438], [4.263866, 1.340205, 8.103723], [4.271411, 1.348161, 16.211104], [1.615678, 4.539751, 0.003658], [1.623223, 4.547707, 8.111039], [1.630768, 4.555663, 16.21842], [4.608961, 4.199366, 8.483705], [4.616506, 4.207322, 16.591086], [0.201264, 0.38754, 2.043894], [0.208809, 0.395496, 10.151275], [0.216354, 0.403452, 18.258656], [2.552195, 2.738842, 2.009848], [2.55974, 2.746798, 10.117229], [2.567285, 2.754754, 18.22461], [1.259112, 1.669504, 4.429938], [1.266657, 1.67746, 12.537319], [1.274202, 1.685416, 20.6447], [4.272036, 1.324411, 4.049593], [4.279581, 1.332367, 12.156974], [4.287126, 1.340323, 20.264355], [1.607508, 4.555545, 4.057788], [1.615053, 4.563501, 12.165169], [1.622598, 4.571457, 20.27255], [4.620433, 4.210452, 3.677443], [4.627978, 4.218408, 11.784824], [4.635523, 4.226364, 19.892205], [5.67828, 5.492416, 6.063488], [5.685825, 5.500372, 14.170869], [3.32735, 3.141114, 6.097533], [3.334895, 3.14907, 14.204914], [3.34244, 3.157026, 22.312295], [0.0, -0.0, -0.0], [0.007545, 0.007956, 8.107381], [0.01509, 0.015912, 16.214762], [2.943545, 2.943956, 8.107381], [2.95109, 2.951912, 16.214762], [0.003772, 0.003978, 4.053691], [0.011317, 0.011934, 12.161072], [0.018862, 0.01989, 20.268453], [2.939772, 2.939978, 4.053691], [2.947317, 2.947934, 12.161072], [2.954862, 2.95589, 20.268453], [2.984707, 5.826973, 2.026781], [2.992252, 5.834929, 10.134162], [2.999797, 5.842885, 18.241543], [0.090982, 2.848326, 2.027058], [0.098527, 2.856282, 10.134439], [0.106072, 2.864238, 18.24182], [2.894837, 0.052983, 6.0806], [2.902382, 0.060939, 14.187981], [5.788562, 3.031631, 6.080323], [5.796107, 3.039587, 14.187704], [5.803652, 3.047543, 22.295085], [1.444733, 1.539102, 24.371763], [1.444692, 1.53905, 32.679672], [1.444651, 1.538998, 40.987581], [4.3755, 1.445855, 24.372672], [4.375459, 1.445803, 32.680581], [4.375418, 1.445751, 40.98849], [4.354761, 1.423989, 0.000397], [1.537978, 4.469877, 24.371879], [1.537937, 4.469825, 32.679788], [1.537896, 4.469773, 40.987697], [4.468745, 4.37663, 24.372787], [4.468704, 4.376578, 32.680696], [4.468663, 4.376526, 40.988605], [4.448006, 4.354764, 0.000512], [0.021337, 0.021938, 26.463354], [0.021296, 0.021886, 34.771263], [0.021255, 0.021834, 43.079172], [2.956177, 2.957781, 26.532415], [2.956136, 2.957729, 34.840324], [2.956095, 2.957677, 43.148233], [1.538583, 1.525389, 28.526661], [1.538542, 1.525337, 36.83457], [1.538501, 1.525285, 45.142479], [4.389174, 1.539705, 28.525895], [4.389133, 1.539653, 36.833804], [4.389092, 1.539601, 45.141713], [1.524263, 4.375976, 28.526564], [1.524222, 4.375924, 36.834473], [1.524181, 4.375872, 45.142382], [4.374854, 4.390291, 28.525799], [4.374813, 4.390239, 36.833708], [4.374772, 4.390187, 45.141617], [0.020141, 0.021794, 22.281196], [0.0201, 0.021742, 30.589105], [0.020059, 0.02169, 38.897014], [0.020018, 0.021638, 47.204923], [2.95726, 2.957899, 30.520044], [2.957219, 2.957847, 38.827953], [2.957178, 2.957795, 47.135862], [0.020739, 0.021866, 24.372275], [0.020698, 0.021814, 32.680184], [0.020657, 0.021762, 40.988093], [2.956739, 2.957866, 24.372275], [2.956698, 2.957814, 32.680184], [2.956657, 2.957762, 40.988093], [2.936, 2.936, -0.0], [0.020718, 0.02184, 28.52623], [0.020677, 0.021788, 36.834139], [0.020636, 0.021736, 45.142048], [2.956718, 2.95784, 28.52623], [2.956677, 2.957788, 36.834139], [2.956636, 2.957736, 45.142048], [2.956714, 0.021839, 26.495078], [2.956673, 0.021787, 34.802987], [2.956632, 0.021735, 43.110896], [0.020735, 2.957834, 26.495087], [0.020694, 2.957782, 34.802996], [0.020653, 2.95773, 43.110905], [2.956764, 0.021893, 22.249472], [2.956723, 0.021841, 30.557381], [2.956682, 0.021789, 38.86529], [2.956641, 0.021737, 47.173199], [0.020702, 2.957846, 30.557372], [0.020661, 2.957794, 38.865281], [0.02062, 2.957742, 47.17319]]}, "structure_after_relaxing_A": {"symbols": ["O", "O", "O", "O", "O", "O", "O", "O", "O", "O", "O", "O", "O", "O", "O", "O", "O", "O", "O", "O", "O", "O", "O", "O", "O", "O", "O", "O", "O", "O", "O", "O", "O", "Zr", "Zr", "Zr", "Sn", "Sn", "Sn", "Sn", "Sn", "Zr", "Zr", "Zr", "Ba", "Ba", "Ba", "Ca", "Ca", "Ca", "Ba", "Ba", "Ca", "Ca", "Ca", "O", "O", "O", "O", "O", "O", "O", "O", "O", "O", "O", "O", "O", "O", "O", "O", "O", "O", "O", "O", "O", "O", "O", "O", "O", "O", "O", "O", "O", "O", "O", "O", "O", "O", "O", "O", "O", "O", "O", "Zr", "Zr", "Zr", "Zr", "Zr", "Zr", "Zr", "Zr", "Zr", "Zr", "Ti", "Ti", "Ti", "Ba", "Ba", "Ba", "Ba", "Ba", "Ba", "Ba", "Ba", "Ba", "Ba", "Ba", "Ba", "Ba"], "cell": [[5.872, 0.0, 0.0], [0.0, 5.872, 0.0], [0.020616, 0.02171, 49.296002]], "positions": [[1.38163, 1.599909, 49.073541], [1.278128, 1.688546, 7.731057], [1.28367, 1.697719, 15.839553], [4.263866, 1.340205, 8.103723], [4.271581, 1.348632, 16.211393], [1.645572, 4.544322, -0.065463], [1.623223, 4.547707, 8.111039], [1.630058, 4.556957, 16.221076], [4.608961, 4.199366, 8.483705], [4.61581, 4.208481, 16.593907], [0.180417, 0.374772, 2.058404], [0.208809, 0.395496, 10.151275], [0.208765, 0.404578, 18.263412], [2.58349, 2.76661, 2.021851], [2.55974, 2.746798, 10.117229], [2.56732, 2.755137, 18.224854], [1.23613, 1.690126, 4.415854], [1.266657, 1.67746, 12.537319], [1.252351, 1.70387, 20.647171], [4.259193, 1.31066, 4.051318], [4.279581, 1.332367, 12.156974], [4.270566, 1.327646, 20.287832], [1.619653, 4.566114, 4.04863], [1.615053, 4.563501, 12.165169], [1.63749, 4.589377, 20.282395], [4.638754, 4.194757, 3.68656], [4.627978, 4.218408, 11.784824], [4.659388, 4.20416, 19.922221], [5.682061, 5.490912, 6.066146], [5.685825, 5.500372, 14.170869], [3.328808, 3.142717, 6.104751], [3.334895, 3.14907, 14.204914], [3.306129, 3.127492, 22.318104], [0.029013, -0.013554, 0.005326], [0.007545, 0.007956, 8.107381], [0.015112, 0.016422, 16.216006], [2.943545, 2.943956, 8.107381], [2.950653, 2.951775, 16.216858], [0.002758, -0.002029, 4.059394], [0.011317, 0.011934, 12.161072], [0.019118, 0.02684, 20.27606], [2.952736, 2.944463, 4.053528], [2.947317, 2.947934, 12.161072], [2.939819, 2.951823, 20.281784], [2.991919, 5.832004, 1.989937], [2.992252, 5.834929, 10.134162], [3.004882, 5.839325, 18.252008], [0.140877, 2.813942, 2.116637], [0.098527, 2.856282, 10.134439], [0.106598, 2.864311, 18.233932], [2.890699, 0.056023, 6.077651], [2.902382, 0.060939, 14.187981], [5.787429, 3.031577, 6.096796], [5.796107, 3.039587, 14.187704], [5.746476, 3.085583, 22.224392], [1.264134, 1.714456, 24.045397], [1.444692, 1.53905, 32.679672], [1.436797, 1.546619, 40.969607], [4.24762, 1.349017, 24.411087], [4.375459, 1.445803, 32.680581], [4.368103, 1.439064, 40.983042], [4.271647, 1.301804, -0.066103], [1.625588, 4.595451, 24.414824], [1.537937, 4.469825, 32.679788], [1.544366, 4.477143, 40.981079], [4.53802, 4.31176, 24.563513], [4.468704, 4.376578, 32.680696], [4.474312, 4.371053, 40.995015], [4.631477, 4.179364, 0.306536], [0.123057, 0.145569, 26.443332], [0.021296, 0.021886, 34.771263], [0.032929, 0.027215, 43.076498], [2.87275, 2.887017, 26.534889], [2.956136, 2.957729, 34.840324], [2.926769, 2.928532, 43.136105], [1.563141, 1.536715, 28.594239], [1.538542, 1.525337, 36.83457], [1.518316, 1.497715, 45.193362], [4.397137, 1.559146, 28.528478], [4.389133, 1.539653, 36.833804], [4.390617, 1.536052, 45.122456], [1.522835, 4.383354, 28.530375], [1.524222, 4.375924, 36.834473], [1.5146, 4.359345, 45.125402], [4.39426, 4.418566, 28.465763], [4.374813, 4.390239, 36.833708], [4.349016, 4.381142, 45.05311], [-0.155227, -0.348748, 22.282909], [0.013251, 0.023287, 30.582705], [0.020059, 0.02169, 38.897014], [-0.088264, -0.104396, 47.20578], [2.980228, 2.983004, 30.522294], [2.957219, 2.957847, 38.827953], [3.0446, 3.033018, 47.112498], [-0.006417, 0.035347, 24.342232], [0.020698, 0.021814, 32.680184], [0.021882, 0.023935, 40.986744], [2.938553, 2.978871, 24.392306], [2.956698, 2.957814, 32.680184], [2.956519, 2.959085, 40.980347], [2.956419, 2.915523, -0.045681], [0.01144, -0.00679, 28.514389], [0.020677, 0.021788, 36.834139], [0.03439, 0.051147, 45.140765], [2.920556, 2.896769, 28.53409], [2.956677, 2.957788, 36.834139], [2.998142, 3.019109, 45.118262], [2.967354, -0.016195, 26.522011], [2.956673, 0.021787, 34.802987], [2.959746, 0.044935, 43.098519], [0.002212, 2.951731, 26.486468], [0.020694, 2.957782, 34.802996], [0.037566, 2.965921, 43.103642], [2.900119, 0.064952, 22.350367], [2.95575, -0.000988, 30.560079], [2.956682, 0.021789, 38.86529], [2.948327, 0.060019, 47.125982], [0.006073, 2.950736, 30.555348], [0.020661, 2.957794, 38.865281], [0.041862, 2.96449, 47.16212]]}}, "run_times": ["r²SCAN relaxation of a strained layer in the DFT code, 4 runs (20 atoms): 45 to 132 s each on 16 vCPUs (AMD EPYC, Intel Xeon).", "r²SCAN bands and permittivity of a strained layer in the DFT code, 2 runs (20 atoms): 88 to 238 s each on 16 vCPUs (AMD EPYC, Intel Xeon).", "r²SCAN, HSE06, dielectric-dependent hybrid and spin–orbit levels of a strained layer in the DFT code, 2 runs (20 atoms): 306 to 324 s each on 16 vCPUs (Intel Xeon).", "r²SCAN relaxation of the superlattice (120 atoms): 363 s on 16 vCPUs (Intel Xeon)."]}